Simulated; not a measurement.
{"formula": "HfFeIrAl", "space_group": "F-43m", "property": "lattice thermal conductivity", "of": {"temperature_K": 600}, "method": {"name": "the phonons' Boltzmann equation with three-phonon, four-phonon and isotope scattering, and wave-like tunnelling between branches, on forces from r²SCAN", "program": "The DFT code, phono3py 4.13 and FourPhonon 1.3, with our own scripts for the force constants", "known_error": "In our test of r²SCAN near 300 K on 44 crystals that are bonded in three dimensions, it lay typically 13% above single crystals' measured values and 50% above polycrystals', and one in ten was off by a factor of 2."}, "notes": ["The conductivity is a mean over directions, for the perfect lattice as it is at 0 K, whether or not that survives to this temperature.", "The force constants were fitted to the forces in 84 randomly displaced supercells, with Born charges found by perturbation theory with r²SCAN.", "The strongest bonds set the cubic forces' share, which says little of a loosely held atom.", "The carriers' medians are weighted by the heat that each mode carries, and that of the free path needn't be the product of the other two. These medians follow whichever modes still carry the heat, so more scattering can raise them.", "Branches are counted from the lowest at each wavevector.", "The phonons' mesh has 3,375 wavevectors, and a listed mode's share of the heat is that of all its equivalent wavevectors together. The modes nearest Γ also stand for the longer waves that the mesh misses, so their shares, and those of the lowest frequencies, depend on the mesh.", "Tunnelling between branches is in the conductivity, and is left out of the shares of the heat and of the medians.", "The grains' walls are taken to scatter every phonon.", "The crystal is taken as perfectly ordered, and any mixing of its elements on one kind of site, as in a solid solution, would usually lower the conductivity, and greatly if their masses differ widely.", "Wavevectors q are in the reciprocal axes of the conventional cell.", "The values leave out spin–orbit coupling.", "The remaining notes are on the crystal's structure and ground state.", "r²SCAN puts the magnetic metals Cr, Fe and Co too low in energy beside many of their compounds, so one that has been made can seem unstable, most of all where that element is among its competing phases.", "In an intermetallic compound, boride, carbide or silicide of a transition metal, the gap in r²SCAN can be too wide as well as too narrow."], "values": {"conductivity_W_per_m_K": 12, "isotopically_pure_conductivity_W_per_m_K": 12, "conductivity_in_100_nm_grains_W_per_m_K": 7.2, "frequency_below_which_heat_is_carried_in_100_nm_grains_cm-1": {"50%": 92, "90%": 171}, "percent_of_heat_by_the_lowest_three_branches_in_100_nm_grains": 87, "lattice_thermal_diffusivity_mm2_per_s": 4.2, "isochoric_heat_capacity_MJ_per_m3_K": 2.79, "heat_carriers": {"median_free_path_nm": 53, "median_speed_km_per_s": 2.8, "median_lifetime_ps": 17, "percent_of_heat_capacity_that_carries_half_the_heat": 1.4}, "frequency_below_which_heat_is_carried_cm-1": {"50%": 82, "90%": 139}, "percent_of_heat_by_frequency_cm-1": {"0 to 40": 22, "40 to 60": 11, "60 to 80": 14, "80 to 100": 24, "100 to 120": 15, "120 to 140": 4, "140 to 160": 2, "160 to 180": 4, "over 180": 4}, "percent_of_heat_by_branch": {"1": 28, "2": 26, "3": 38, "4": 3, "5": 1, "6": 1, "7 to 12": 3}, "modes_that_carry_the_most_heat": [{"branch": 3, "at": "q = (2/15, 0, 0)", "equivalent_wavevectors": 6, "frequency_cm-1": 38, "speed_km_per_s": 5.2, "lifetime_ps": 110, "percent_of_heat": 5.3}, {"branch": 3, "at": "q = (1/15, 1/15, 1/15)", "equivalent_wavevectors": 8, "frequency_cm-1": 34, "speed_km_per_s": 5.3, "lifetime_ps": 50, "percent_of_heat": 3.8}, {"branch": 3, "at": "q = (1/5, 1/15, 1/15)", "equivalent_wavevectors": 24, "frequency_cm-1": 63, "speed_km_per_s": 4.9, "lifetime_ps": 24, "percent_of_heat": 3.3}, {"branch": 1, "at": "q = (2/15, 2/15, 0)", "equivalent_wavevectors": 12, "frequency_cm-1": 30, "speed_km_per_s": 2.8, "lifetime_ps": 110, "percent_of_heat": 2.7}, {"branch": 3, "at": "q = (1/3, 1/5, 1/15)", "equivalent_wavevectors": 48, "frequency_cm-1": 105, "speed_km_per_s": 3.8, "lifetime_ps": 17, "percent_of_heat": 2.4}, {"branch": 3, "at": "q = (4/15, 2/15, 2/15)", "equivalent_wavevectors": 24, "frequency_cm-1": 90, "speed_km_per_s": 4.4, "lifetime_ps": 24, "percent_of_heat": 2.2}, {"branch": 3, "at": "q = (2/15, 2/15, 0)", "equivalent_wavevectors": 12, "frequency_cm-1": 54, "speed_km_per_s": 5.1, "lifetime_ps": 27, "percent_of_heat": 2.2}, {"branch": 3, "at": "q = (1/5, 1/5, 1/15)", "equivalent_wavevectors": 24, "frequency_cm-1": 82, "speed_km_per_s": 4.6, "lifetime_ps": 19, "percent_of_heat": 2.0}], "heat_capacity_weighted_anharmonic_linewidth_percent_of_frequency": 0.68, "cubic_forces_at_classical_thermal_displacements_percent_of_harmonic": 14, "four_phonon_percent_of_heat_carrying_phonons_scattering": 8, "tunnelling_percent_of_conductivity": 1}, "structure": {"cell": {"a": 6.146}, "sites": [["Hf", "4a", 0, 0, 0], ["Fe", "4c", 0.25, 0.25, 0.25], ["Ir", "4d", 0.75, 0.75, 0.75], ["Al", "4b", 0.5, 0.5, 0.5]], "relaxed_in": "r²SCAN", "starting_structure": "a calculated one from the Open Quantum Materials Database"}, "ground_state": {"method": "r²SCAN", "program": "dft", "energy_above_hull_meV_per_atom": 50, "magnetic_order": "none"}, "notes_on_the_results": {"notes": ["The conductivity would be 9% higher without four-phonon scattering, and unchanged in the relaxation-time approximation.", "Our own correction for the longest sound waves, which phono3py's mesh samples poorly, gives 8% of the conductivity.", "By the fitted force constants, the lowest optical mode at Γ is 186 cm⁻¹, with 50% of its kinetic energy on Hf and 49% on Ir; and the lowest mode of the waves that double the cell, at L, is 98 cm⁻¹, moving the atoms mostly across the wavevector, with 53% of its kinetic energy on Ir and 44% on Hf. A mode can be low because its atoms are heavy, so these shares needn't show which atom is held most loosely.", "A separate calculation of its harmonic spectrum, by frozen waves, found no imaginary mode at its own wavevectors."]}, "run_times": {"this_property": ["Drawing of randomly displaced supercells: 1 s on 4 vCPUs (AMD EPYC).", "r²SCAN single point, 84 runs: from 17 s (16 atoms, 3×3×3 k-mesh) to 51 s (32 atoms, 18 k-points) on 4 vCPUs (AMD EPYC), summing to 43 min.", "r²SCAN single point, 4 runs (32 atoms): from 17 s (24 k-points) to 28 s (36 k-points) on 16 vCPUs (AMD EPYC), summing to 96 s.", "r²SCAN DFPT permittivity and Born charges with their ground state (4 atoms, 9×9×9 k-mesh, 19×19×19 k-mesh for the density and further k-points of its own for the field's response): 2.9 min on 4 vCPUs (AMD EPYC).", "phono3py and FourPhonon, phonon Boltzmann transport with three-phonon scattering and randomly sampled four-phonon processes, after a fit of force constants to given forces (4 atoms, 3,375 three-phonon q-points): 85 s on 16 vCPUs (AMD EPYC).", "Together these used 3.9 vCPU-hours."]}}